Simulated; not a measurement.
{"formula": "Fe3Se4S2", "space_group": "Pm", "property": "electric field gradients and quadrupole couplings", "method": {"name": "r²SCAN", "program": "dft", "known_error": "In our tests on 74 crystals, 83 quadrupole couplings of various elements lay typically 10% from the measured ones, and within 25% four times in five, though small ones can be far off."}, "notes": ["The gradients are for atoms at rest. Vzz is the tensor's principal value of largest size. A coupling is the size of eQVzz/h, for the isotope's tabulated quadrupole moment Q (Stone, IAEA, INDC(NDS)-0833, 2021). A site's number counts its element's sites in the structure's order."], "values": {"sites": {"Fe1": {"Vzz_1e21_V_per_m2": 3.44, "asymmetry": 0.22}, "Fe2": {"Vzz_1e21_V_per_m2": 2.58, "asymmetry": 0.0}, "Fe3": {"Vzz_1e21_V_per_m2": 2.89, "asymmetry": 0.49}, "Fe4": {"Vzz_1e21_V_per_m2": -3.64, "asymmetry": 0.38}, "Fe5": {"Vzz_1e21_V_per_m2": -3.8, "asymmetry": 0.32}, "Fe6": {"Vzz_1e21_V_per_m2": -3.65, "asymmetry": 0.11}, "Se1": {"Vzz_1e21_V_per_m2": 31.1, "asymmetry": 0.25}, "Se2": {"Vzz_1e21_V_per_m2": 30.8, "asymmetry": 0.29}, "Se3": {"Vzz_1e21_V_per_m2": 30.3, "asymmetry": 0.31}, "Se4": {"Vzz_1e21_V_per_m2": 31.5, "asymmetry": 0.26}, "Se5": {"Vzz_1e21_V_per_m2": 31.2, "asymmetry": 0.3}, "Se6": {"Vzz_1e21_V_per_m2": 30.3, "asymmetry": 0.28}, "Se7": {"Vzz_1e21_V_per_m2": 31.8, "asymmetry": 0.24}, "Se8": {"Vzz_1e21_V_per_m2": 32.0, "asymmetry": 0.29}, "S1": {"Vzz_1e21_V_per_m2": 13.2, "asymmetry": 0.25, "Vzz_axis": "towards a neighbouring S", "isotope": "33S", "quadrupole_coupling_size_MHz": 22.1, "highest_NQR_line_MHz": 11.2}, "S2": {"Vzz_1e21_V_per_m2": 12.5, "asymmetry": 0.26, "Vzz_axis": "towards a neighbouring S", "isotope": "33S", "quadrupole_coupling_size_MHz": 21.0, "highest_NQR_line_MHz": 10.6}, "S3": {"Vzz_1e21_V_per_m2": 12.8, "asymmetry": 0.26, "Vzz_axis": "towards a neighbouring Se", "isotope": "33S", "quadrupole_coupling_size_MHz": 21.5, "highest_NQR_line_MHz": 10.8}, "S4": {"Vzz_1e21_V_per_m2": 12.9, "asymmetry": 0.29, "Vzz_axis": "towards a neighbouring Se", "isotope": "33S", "quadrupole_coupling_size_MHz": 21.7, "highest_NQR_line_MHz": 11.0}}}, "structure": {"cell": {"a": 7.421, "b": 3.517, "c": 10.815, "beta": 99.01}, "sites": [["Fe", "1a", 0, 0, 0], ["Fe", "1a", 0.3325, 0, 0.6751], ["Fe", "1a", 0.6648, 0, 0.3348], ["Fe", "1b", 0.1686, 0.5, 0.3447], ["Fe", "1b", 0.4979, 0.5, 0.0052], ["Fe", "1b", 0.8373, 0.5, 0.6785], ["Se", "1a", 0.0167, 0, 0.6244], ["Se", "1a", 0.3153, 0, 0.0566], ["Se", "1a", 0.3484, 0, 0.2878], ["Se", "1a", 0.6506, 0, 0.7273], ["Se", "1a", 0.6817, 0, 0.9533], ["Se", "1a", 0.9833, 0, 0.3942], ["Se", "1b", 0.6524, 0.5, 0.4794], ["Se", "1b", 0.9857, 0.5, 0.1448], ["S", "1b", 0.0124, 0.5, 0.8663], ["S", "1b", 0.3218, 0.5, 0.8124], ["S", "1b", 0.3414, 0.5, 0.5367], ["S", "1b", 0.6737, 0.5, 0.1984]], "relaxed_in": "r²SCAN", "starting_structure": "a calculated one from the Materials Project"}, "ground_state": {"method": "r²SCAN", "program": "dft", "energy_above_hull_meV_per_atom": 47, "magnetic_order": "none"}, "notes_on_the_results": {"notes": ["By Löwdin's projections, S1's p orbital along the axis of Vzz holds 1.27 electrons, and the two across it 1.56 each on average; S3's p orbital along the axis of Vzz holds 1.27 electrons, and the two across it 1.57 each on average; S4's p orbital along the axis of Vzz holds 1.27 electrons, and the two across it 1.57 each on average. These counts move charge from anions to cations, so they compare only between sites with like neighbours, and to about 0.03 electron. In our tests such counts followed large changes of a gradient, but not always those of about 10%.", "The remaining notes are on the crystal's structure and ground state.", "At its size, the gap in r²SCAN is typically 20 to 40% too narrow, by our tests, and can be under half the real one."]}, "run_times": {"this_property": ["r²SCAN single point with electric field gradients (18 atoms, 140 k-points): 28 s on 16 vCPUs (AMD EPYC).", "r²SCAN single point (18 atoms, 140 k-points): 33 s on 16 vCPUs (AMD EPYC).", "Together these used 16 vCPU-minutes."]}}